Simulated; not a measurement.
{"material": "amorphous Al₀.₅Ca₀.₅O₀.₇₆N₀.₃₃ on GaN", "family": "amorphous insulators on GaN and silicon carbide", "design": {"channel": "GaN", "host": "Ca", "guest": "Al", "share": 0.5, "nitrogen": 0.3}, "what": "one periodic stack of amorphous Al₀.₅Ca₀.₅O₀.₇₆N₀.₃₃ and GaN(0001), with two interfaces", "formula": "Al31Ca31Ga120H18N143O52", "method": "Quenched from the melt with the learned potential PET-MAD, and partly relaxed in r²SCAN with the channel's inner planes held. The barriers use this stack's line-up, HSE06 edges for the channel, and dielectric-dependent PBE0 edges for the vibrating glass. The channel is two mirrored halves, whose backs are capped with hydrogen and face each other across a gap.", "check_against_measurements": {"summary": "Barriers for holes were compared with 18 photoemission values from three groups, mostly of simple oxides on GaN. A change of insulator within one group's values was 0.63 eV off, against 1.03 eV for predicting no change, but among the metal oxides alone it was hardly better than predicting no change. Barriers for electrons failed the same check (1.6 eV off, no better than no change), and oxynitrides, the interface's own dipole and the other properties are unchecked.", "properties": {"barrier for holes": {"bar": "missed, with an error in a change of 0.63 eV, where 0.5 was allowed and predicting no change gives 1.03", "least_change_taken_as_resolved": "0.65 eV"}}, "failed": {"barrier for electrons": "an error in a change of 1.63 eV, against a bar of 0.50 and 1.60 for predicting no change"}}, "known_limit": "Against 12 measured cases on GaN and SiC, ten of this method's conduction edges were within about 0.8 eV, as often high as low. MgO's was about 3 eV too low, and that of an oxide of Al and Ti 1.5 eV too high. So a change in the barrier for electrons between insulators was no better than predicting none.", "caveats": ["By our own rule, a cell is partly crystallised if its cations' strongest Bragg peak is over half a perfect crystal's. Glassy ones have 0.15 to 0.4 of it, and some lie between.", "The hybrid's gaps of these glasses can miss those of real films by about 2 eV either way. Silica's is 9.9 eV against a measured 8.9 (Afanas'ev and Stesmans, 2000), and MgO's barriers on GaN are 2.3 eV for holes and 0.1 for electrons, against a measured 1.2 and 2.8 (Supardan and colleagues, 2019)."], "against_photoemission": "This very pair wasn't compared. In the check's Al₂O₃ on GaN, the insulator's conduction edge over the channel's valence edge is 0.13 eV above the median of 3 series of measurements (whose values span 0.8 eV), and the barrier for holes is within 0.1 eV of the median of 2 series of measurements (whose values span 0.8 eV). In the check's Al₀.₆₄Ti₀.₃₆O₁.₆₈ on GaN, the insulator's conduction edge over the channel's valence edge is 1.55 eV above one group's measured value, and the barrier for holes is 0.66 eV above one group's measured value. Nitrogen moves the valence edge, and this design may miss by another amount.", "quench_ps": 13.8, "partly_crystallised": false, "strongest_bragg_peak_of_the_cations": 0.185, "barriers_ev": {"electrons": 1.219, "holes": -0.02}, "r2scan_gap_at_one_k_point_ev": 1.11, "largest_force_left_ev_angstrom": 0.586, "structure_from_learned_potential": {"lattice_angstrom": [[9.567, 5.524, 0.0], [-9.567, 5.524, 0.0], [0.0, 0.0, 49.9]], "sites_fractional": [["Ga", 0.9807, 0.4793, 0.563], ["Ga", 0.1587, 0.8284, 0.5642], ["Ga", 0.0031, 0.0086, 0.5528], ["Ga", 0.1706, 0.3417, 0.5647], ["Ga", 0.3292, 0.6601, 0.5589], ["Ga", 0.339, 0.1701, 0.5641], ["Ga", 0.5041, 0.5, 0.5608], ["Ga", 0.6663, 0.8346, 0.562], ["Ga", 0.4964, 0.9962, 0.5612], ["Ga", 0.6846, 0.333, 0.5621], ["Ga", 0.828, 0.6675, 0.5649], ["Ga", 0.8334, 0.186, 0.5626], ["N", 0.155, 0.6589, 0.5512], ["N", 0.3272, 0.997, 0.551], ["N", 0.1743, 0.1735, 0.5498], ["N", 0.3365, 0.4973, 0.5478], ["N", 0.4987, 0.8324, 0.5483], ["N", 0.5087, 0.33, 0.5502], ["N", 0.6685, 0.6706, 0.5492], ["N", 0.8336, 0.01, 0.551], ["N", 0.6589, 0.1583, 0.5476], ["N", 0.8338, 0.5097, 0.5489], ["N", 0.9956, 0.8352, 0.5497], ["N", 0.0077, 0.3334, 0.5477], ["Ga", 0.164, 0.665, 0.511], ["Ga", 0.3325, 0.9999, 0.511], ["Ga", 0.1713, 0.1716, 0.5097], ["Ga", 0.3335, 0.4991, 0.5097], ["Ga", 0.5, 0.8336, 0.5097], ["Ga", 0.5018, 0.3326, 0.5108], ["Ga", 0.6672, 0.6667, 0.5104], ["Ga", 0.8303, 0.0015, 0.5097], ["Ga", 0.6653, 0.1658, 0.5094], ["Ga", 0.8334, 0.5015, 0.5102], ["Ga", 0.9991, 0.8302, 0.5098], ["Ga", 0.0019, 0.3338, 0.5097], ["N", 0.0, 0.5, 0.4974], ["N", 0.1667, 0.8333, 0.4974], ["N", 0.0, 0.0, 0.4974], ["N", 0.1667, 0.3333, 0.4974], ["N", 0.3333, 0.6667, 0.4974], ["N", 0.3333, 0.1667, 0.4974], ["N", 0.5, 0.5, 0.4974], ["N", 0.6667, 0.8333, 0.4974], ["N", 0.5, 0.0, 0.4974], ["N", 0.6667, 0.3333, 0.4974], ["N", 0.8333, 0.6667, 0.4974], ["N", 0.8333, 0.1667, 0.4974], ["Ga", 0.0, 0.5, 0.4582], ["Ga", 0.1667, 0.8333, 0.4582], ["Ga", 0.0, 0.0, 0.4582], ["Ga", 0.1667, 0.3333, 0.4582], ["Ga", 0.3333, 0.6667, 0.4582], ["Ga", 0.3333, 0.1667, 0.4582], ["Ga", 0.5, 0.5, 0.4582], ["Ga", 0.6667, 0.8333, 0.4582], ["Ga", 0.5, 0.0, 0.4582], ["Ga", 0.6667, 0.3333, 0.4582], ["Ga", 0.8333, 0.6667, 0.4582], ["Ga", 0.8333, 0.1667, 0.4582], ["N", 0.1667, 0.6667, 0.4453], ["N", 0.3333, 1.0, 0.4453], ["N", 0.1667, 0.1667, 0.4453], ["N", 0.3333, 0.5, 0.4453], ["N", 0.5, 0.8333, 0.4453], ["N", 0.5, 0.3333, 0.4453], ["N", 0.6667, 0.6667, 0.4453], ["N", 0.8333, 1.0, 0.4453], ["N", 0.6667, 0.1667, 0.4453], ["N", 0.8333, 0.5, 0.4453], ["N", 0.0, 0.8333, 0.4453], ["N", 1.0, 0.3333, 0.4453], ["Ga", 0.1667, 0.6667, 0.4061], ["Ga", 0.3333, 1.0, 0.4061], ["Ga", 0.1667, 0.1667, 0.4061], ["Ga", 0.3333, 0.5, 0.4061], ["Ga", 0.5, 0.8333, 0.4061], ["Ga", 0.5, 0.3333, 0.4061], ["Ga", 0.6667, 0.6667, 0.4061], ["Ga", 0.8333, 1.0, 0.4061], ["Ga", 0.6667, 0.1667, 0.4061], ["Ga", 0.8333, 0.5, 0.4061], ["Ga", 0.0, 0.8333, 0.4061], ["Ga", 1.0, 0.3333, 0.4061], ["N", 0.0, 0.5, 0.3933], ["N", 0.1667, 0.8333, 0.3933], ["N", 0.0, 0.0, 0.3933], ["N", 0.1667, 0.3333, 0.3933], ["N", 0.3333, 0.6667, 0.3933], ["N", 0.3333, 0.1667, 0.3933], ["N", 0.5, 0.5, 0.3933], ["N", 0.6667, 0.8333, 0.3933], ["N", 0.5, 0.0, 0.3933], ["N", 0.6667, 0.3333, 0.3933], ["N", 0.8333, 0.6667, 0.3933], ["N", 0.8333, 0.1667, 0.3933], ["Ga", 0.0, 0.5, 0.3541], ["Ga", 0.1667, 0.8333, 0.3541], ["Ga", 0.0, 0.0, 0.3541], ["Ga", 0.1667, 0.3333, 0.3541], ["Ga", 0.3333, 0.6667, 0.3541], ["Ga", 0.3333, 0.1667, 0.3541], ["Ga", 0.5, 0.5, 0.3541], ["Ga", 0.6667, 0.8333, 0.3541], ["Ga", 0.5, 0.0, 0.3541], ["Ga", 0.6667, 0.3333, 0.3541], ["Ga", 0.8333, 0.6667, 0.3541], ["Ga", 0.8333, 0.1667, 0.3541], ["N", 0.1667, 0.6667, 0.3413], ["N", 0.3333, 1.0, 0.3413], ["N", 0.1667, 0.1667, 0.3413], ["N", 0.3333, 0.5, 0.3413], ["N", 0.5, 0.8333, 0.3413], ["N", 0.5, 0.3333, 0.3413], ["N", 0.6667, 0.6667, 0.3413], ["N", 0.8333, 1.0, 0.3413], ["N", 0.6667, 0.1667, 0.3413], ["N", 0.8333, 0.5, 0.3413], ["N", 0.0, 0.8333, 0.3413], ["N", 1.0, 0.3333, 0.3413], ["H", 0.3333, 1.0, 0.3208], ["H", 0.1667, 0.1667, 0.3208], ["H", 0.3333, 0.5, 0.3208], ["H", 0.5, 0.8333, 0.3208], ["H", 0.6667, 0.6667, 0.3208], ["H", 0.6667, 0.1667, 0.3208], ["H", 0.8333, 0.5, 0.3208], ["H", 0.0, 0.8333, 0.3208], ["H", 1.0, 0.3333, 0.3208], ["Ga", 0.0073, 0.5035, 0.9995], ["Ga", 0.17, 0.8332, 0.0021], ["Ga", 0.0064, 0.9988, 0.0005], ["Ga", 0.1736, 0.332, 0.9995], ["Ga", 0.34, 0.671, 0.997], ["Ga", 0.3419, 0.1662, 0.9989], ["Ga", 0.5056, 0.5038, 0.0023], ["Ga", 0.6711, 0.8322, 0.9998], ["Ga", 0.5061, 0.9979, 0.9974], ["Ga", 0.6736, 0.3343, 0.0029], ["Ga", 0.8332, 0.6665, 0.9963], ["Ga", 0.8395, 0.1695, 0.0007], ["N", 0.1713, 0.6659, 0.0132], ["N", 0.3409, 0.0013, 0.0124], ["N", 0.1743, 0.1671, 0.0124], ["N", 0.3345, 0.5011, 0.0121], ["N", 0.5036, 0.8344, 0.0131], ["N", 0.5056, 0.3323, 0.0134], ["N", 0.6735, 0.6676, 0.0138], ["N", 0.8417, 0.0047, 0.0124], ["N", 0.6715, 0.166, 0.0125], ["N", 0.8394, 0.5016, 0.0123], ["N", 0.9997, 0.8306, 0.0128], ["N", 0.007, 0.3349, 0.012], ["Ga", 0.168, 0.6663, 0.0519], ["Ga", 0.3351, 0.0005, 0.0517], ["Ga", 0.1678, 0.1668, 0.0518], ["Ga", 0.3331, 0.5012, 0.0516], ["Ga", 0.4999, 0.8331, 0.0514], ["Ga", 0.5001, 0.3327, 0.0524], ["Ga", 0.6686, 0.6676, 0.0521], ["Ga", 0.834, 0.0, 0.0518], ["Ga", 0.6664, 0.1653, 0.0521], ["Ga", 0.835, 0.5018, 0.0517], ["Ga", 0.999, 0.8321, 0.0518], ["Ga", 0.0012, 0.334, 0.0518], ["N", 0.0, 0.5, 0.0649], ["N", 0.1667, 0.8333, 0.0649], ["N", 0.0, 0.0, 0.0649], ["N", 0.1667, 0.3333, 0.0649], ["N", 0.3333, 0.6667, 0.0649], ["N", 0.3333, 0.1667, 0.0649], ["N", 0.5, 0.5, 0.0649], ["N", 0.6667, 0.8333, 0.0649], ["N", 0.5, 0.0, 0.0649], ["N", 0.6667, 0.3333, 0.0649], ["N", 0.8333, 0.6667, 0.0649], ["N", 0.8333, 0.1667, 0.0649], ["Ga", 0.0, 0.5, 0.1041], ["Ga", 0.1667, 0.8333, 0.1041], ["Ga", 0.0, 0.0, 0.1041], ["Ga", 0.1667, 0.3333, 0.1041], ["Ga", 0.3333, 0.6667, 0.1041], ["Ga", 0.3333, 0.1667, 0.1041], ["Ga", 0.5, 0.5, 0.1041], ["Ga", 0.6667, 0.8333, 0.1041], ["Ga", 0.5, 0.0, 0.1041], ["Ga", 0.6667, 0.3333, 0.1041], ["Ga", 0.8333, 0.6667, 0.1041], ["Ga", 0.8333, 0.1667, 0.1041], ["N", 0.1667, 0.6667, 0.1169], ["N", 0.3333, 1.0, 0.1169], ["N", 0.1667, 0.1667, 0.1169], ["N", 0.3333, 0.5, 0.1169], ["N", 0.5, 0.8333, 0.1169], ["N", 0.5, 0.3333, 0.1169], ["N", 0.6667, 0.6667, 0.1169], ["N", 0.8333, 1.0, 0.1169], ["N", 0.6667, 0.1667, 0.1169], ["N", 0.8333, 0.5, 0.1169], ["N", 0.0, 0.8333, 0.1169], ["N", 1.0, 0.3333, 0.1169], ["Ga", 0.1667, 0.6667, 0.1561], ["Ga", 0.3333, 1.0, 0.1561], ["Ga", 0.1667, 0.1667, 0.1561], ["Ga", 0.3333, 0.5, 0.1561], ["Ga", 0.5, 0.8333, 0.1561], ["Ga", 0.5, 0.3333, 0.1561], ["Ga", 0.6667, 0.6667, 0.1561], ["Ga", 0.8333, 1.0, 0.1561], ["Ga", 0.6667, 0.1667, 0.1561], ["Ga", 0.8333, 0.5, 0.1561], ["Ga", 0.0, 0.8333, 0.1561], ["Ga", 1.0, 0.3333, 0.1561], ["N", 0.0, 0.5, 0.169], ["N", 0.1667, 0.8333, 0.169], ["N", 0.0, 0.0, 0.169], ["N", 0.1667, 0.3333, 0.169], ["N", 0.3333, 0.6667, 0.169], ["N", 0.3333, 0.1667, 0.169], ["N", 0.5, 0.5, 0.169], ["N", 0.6667, 0.8333, 0.169], ["N", 0.5, 0.0, 0.169], ["N", 0.6667, 0.3333, 0.169], ["N", 0.8333, 0.6667, 0.169], ["N", 0.8333, 0.1667, 0.169], ["Ga", 0.0, 0.5, 0.2082], ["Ga", 0.1667, 0.8333, 0.2082], ["Ga", 0.0, 0.0, 0.2082], ["Ga", 0.1667, 0.3333, 0.2082], ["Ga", 0.3333, 0.6667, 0.2082], ["Ga", 0.3333, 0.1667, 0.2082], ["Ga", 0.5, 0.5, 0.2082], ["Ga", 0.6667, 0.8333, 0.2082], ["Ga", 0.5, 0.0, 0.2082], ["Ga", 0.6667, 0.3333, 0.2082], ["Ga", 0.8333, 0.6667, 0.2082], ["Ga", 0.8333, 0.1667, 0.2082], ["N", 0.1667, 0.6667, 0.221], ["N", 0.3333, 1.0, 0.221], ["N", 0.1667, 0.1667, 0.221], ["N", 0.3333, 0.5, 0.221], ["N", 0.5, 0.8333, 0.221], ["N", 0.5, 0.3333, 0.221], ["N", 0.6667, 0.6667, 0.221], ["N", 0.8333, 1.0, 0.221], ["N", 0.6667, 0.1667, 0.221], ["N", 0.8333, 0.5, 0.221], ["N", 0.0, 0.8333, 0.221], ["N", 1.0, 0.3333, 0.221], ["H", 0.3333, 1.0, 0.2415], ["H", 0.1667, 0.1667, 0.2415], ["H", 0.3333, 0.5, 0.2415], ["H", 0.5, 0.8333, 0.2415], ["H", 0.6667, 0.6667, 0.2415], ["H", 0.6667, 0.1667, 0.2415], ["H", 0.8333, 0.5, 0.2415], ["H", 0.0, 0.8333, 0.2415], ["H", 1.0, 0.3333, 0.2415], ["O", 0.2423, 0.2142, 0.8591], ["O", 0.3766, 0.4553, 0.6409], ["N", 0.2324, 0.2952, 0.7033], ["O", 0.7678, 0.8044, 0.719], ["Al", 0.0791, 0.7462, 0.8401], ["N", 0.3687, 0.1694, 0.7443], ["Ca", 0.4374, 0.3886, 0.6785], ["N", 0.0122, 0.5017, 0.9599], ["O", 0.1766, 0.0869, 0.9156], ["Ca", 0.4628, 0.0655, 0.6868], ["Al", 0.7418, 0.5697, 0.8494], ["Ca", 0.6507, 0.1978, 0.8603], ["N", 0.6053, 0.382, 0.8638], ["N", 0.8261, 0.4109, 0.7012], ["Al", 0.3034, 0.6181, 0.8377], ["Ca", 0.9285, 0.9778, 0.6866], ["Al", 0.4853, 0.2982, 0.772], ["Ca", 0.294, 0.092, 0.8273], ["Al", 0.5749, 0.7098, 0.8058], ["N", 0.8308, 0.3242, 0.5886], ["O", 0.1445, 0.7314, 0.9181], ["O", 0.1681, 0.8238, 0.9653], ["Al", 0.4225, 0.8797, 0.8452], ["O", 0.6102, 0.4706, 0.7602], ["N", 0.6712, 0.8327, 0.9633], ["Al", 0.2566, 0.2447, 0.7374], ["N", 0.9079, 0.5929, 0.8338], ["Al", 0.1737, 0.676, 0.9499], ["O", 0.6767, 0.33, 0.9602], ["O", 0.4754, 0.8635, 0.6926], ["Ca", 0.0099, 0.8197, 0.937], ["O", 0.5055, 0.4831, 0.9663], ["Al", 0.3016, 0.5613, 0.6244], ["Ca", 0.7744, 0.1893, 0.69], ["N", 0.451, 0.7415, 0.641], ["O", 0.5477, 0.4056, 0.9196], ["O", 0.7828, 0.9979, 0.7581], ["Ca", 0.5609, 0.9925, 0.7937], ["O", 0.8305, 0.684, 0.6019], ["N", 0.5331, 0.0109, 0.959], ["N", 0.1869, 0.3585, 0.6019], ["Al", 0.0222, 0.3481, 0.9479], ["Ca", 0.632, 0.6498, 0.9381], ["O", 0.6098, 0.1184, 0.7231], ["O", 0.0586, 0.674, 0.6859], ["Al", 0.8451, 0.4991, 0.9485], ["O", 0.9072, 0.7987, 0.7633], ["O", 0.9992, 0.8653, 0.6542], ["N", 0.182, 0.4477, 0.8246], ["O", 0.6313, 0.0573, 0.6545], ["Al", 0.3007, 0.4771, 0.7188], ["Ca", 0.4354, 0.419, 0.8373], ["Al", 0.5718, 0.8794, 0.6634], ["Ca", 0.542, 0.8629, 0.7335], ["O", 0.5593, 0.2815, 0.6662], ["Ca", 0.1553, 0.3581, 0.8667], ["N", 0.8285, 0.6462, 0.9587], ["Al", 0.6487, 0.6964, 0.6937], ["Ca", 0.2741, 0.6986, 0.6734], ["O", 0.9737, 0.2098, 0.668], ["O", 0.939, 0.2121, 0.7211], ["O", 0.3813, 0.2817, 0.8001], ["O", 0.7436, 0.6447, 0.8836], ["Ca", 0.317, 0.9848, 0.6221], ["Al", 0.7314, 0.4313, 0.6736], ["Al", 0.5186, 0.8347, 0.9498], ["Al", 0.6861, 0.4695, 0.8961], ["Al", 0.6598, 0.984, 0.8979], ["O", 0.7028, 0.8321, 0.669], ["O", 0.0295, 0.0073, 0.9626], ["O", 0.5056, 0.4793, 0.5968], ["Al", 0.1058, 0.8497, 0.6789], ["O", 0.1511, 0.4884, 0.7036], ["N", 0.3243, 0.4253, 0.7526], ["N", 0.2338, 0.7369, 0.849], ["O", 0.9055, 0.3104, 0.8633], ["O", 0.1488, 0.5538, 0.6375], ["Al", 0.182, 0.1548, 0.949], ["N", 0.3407, 0.6942, 0.9592], ["O", 0.3572, 0.6734, 0.5947], ["O", 0.5702, 0.8241, 0.9151], ["N", 0.6957, 0.1611, 0.9094], ["O", 0.5583, 0.947, 0.869], ["N", 0.3517, 0.1814, 0.9602], ["Al", 0.5122, 0.5557, 0.7502], ["Al", 0.4888, 0.1013, 0.7476], ["Al", 0.5009, 0.8283, 0.6089], ["O", 0.5955, 0.2175, 0.7745], ["O", 0.8325, 0.483, 0.9131], ["O", 0.6619, 0.8395, 0.599], ["Al", 0.9415, 0.1547, 0.7544], ["Ca", 0.0409, 0.0149, 0.8756], ["Ca", 0.0312, 0.5548, 0.8899], ["O", 0.8183, 0.4298, 0.6436], ["Ca", 0.137, 0.945, 0.7511], ["N", 0.486, 0.5989, 0.7122], ["O", 0.3714, 0.5553, 0.8653], ["Ca", 0.9678, 0.9013, 0.6135], ["O", 0.0954, 0.9103, 0.8417], ["O", 0.4181, 0.9307, 0.7594], ["Ca", 0.8048, 0.3343, 0.7473], ["O", 0.9875, 0.5712, 0.7418], ["Ca", 0.8779, 0.6707, 0.7224], ["O", 0.6875, 0.5715, 0.678], ["N", 0.6483, 0.6275, 0.8262], ["Ca", 0.3803, 0.2505, 0.8932], ["Ca", 0.9903, 0.6346, 0.6309], ["Ca", 0.9658, 0.4071, 0.8194], ["N", 0.4744, 0.7739, 0.8229], ["Al", 0.5136, 0.3437, 0.9531], ["O", 0.8499, 0.2033, 0.9604], ["Al", 0.0097, 0.53, 0.7086], ["O", 0.1308, 0.838, 0.6005], ["O", 0.067, 0.9053, 0.7087], ["O", 0.9499, 0.2786, 0.7777], ["Al", 0.0728, 0.2946, 0.6964], ["Ca", 0.8468, 0.0075, 0.9425], ["O", 0.0287, 0.3506, 0.9123], ["N", 0.6015, 0.7211, 0.7696], ["Ca", 0.1873, 0.3296, 0.7891], ["O", 0.0941, 0.1354, 0.7557], ["Al", 0.877, 0.2203, 0.8947], ["Al", 0.6802, 0.1717, 0.9459], ["Ca", 0.9949, 0.3312, 0.6289], ["Ca", 0.6278, 0.6466, 0.6281], ["Ca", 0.3348, 0.9787, 0.9386], ["Al", 0.3439, 0.3505, 0.6112], ["N", 0.8522, 0.0392, 0.893], ["O", 0.1407, 0.2925, 0.9599], ["O", 0.2707, 0.9164, 0.6644], ["O", 0.4663, 0.0419, 0.8299], ["O", 0.4965, 0.9831, 0.5989], ["Al", 0.7756, 0.8369, 0.7548], ["Ca", 0.6522, 0.2313, 0.6267], ["Ca", 0.7921, 0.62, 0.7916], ["Ca", 0.5885, 0.7325, 0.8689], ["O", 0.3376, 0.1863, 0.6025]]}, "structure_after_r2scan": {"lattice_angstrom": [[9.567, 5.524, 0.0], [-9.567, 5.524, 0.0], [0.0, 0.0, 49.9]], "sites_fractional": [["Ga", 0.9827, 0.4799, 0.5629], ["Ga", 0.163, 0.8285, 0.5646], ["Ga", 0.0034, 0.0073, 0.5539], ["Ga", 0.1652, 0.3266, 0.5641], ["Ga", 0.3293, 0.6552, 0.5597], ["Ga", 0.3415, 0.1676, 0.5657], ["Ga", 0.5042, 0.4968, 0.5625], ["Ga", 0.6651, 0.8306, 0.5637], ["Ga", 0.4987, 0.9943, 0.5609], ["Ga", 0.6874, 0.334, 0.5626], ["Ga", 0.8333, 0.6708, 0.5636], ["Ga", 0.834, 0.1867, 0.5637], ["N", 0.158, 0.6578, 0.5515], ["N", 0.3302, 0.9966, 0.551], ["N", 0.1773, 0.1668, 0.5489], ["N", 0.3343, 0.4908, 0.5489], ["N", 0.4986, 0.8273, 0.5487], ["N", 0.51, 0.3294, 0.551], ["N", 0.6673, 0.6677, 0.5498], ["N", 0.8322, 0.0069, 0.552], ["N", 0.6621, 0.1596, 0.5479], ["N", 0.8356, 0.5091, 0.5485], ["N", 0.0005, 0.8359, 0.5494], ["N", 0.0061, 0.3313, 0.5479], ["Ga", 0.1644, 0.6649, 0.5112], ["Ga", 0.3325, 0.0003, 0.5113], ["Ga", 0.1715, 0.1702, 0.5097], ["Ga", 0.3335, 0.4981, 0.5104], ["Ga", 0.5, 0.8328, 0.5101], ["Ga", 0.5017, 0.3323, 0.5114], ["Ga", 0.6665, 0.6663, 0.5108], ["Ga", 0.8301, 0.0012, 0.5104], ["Ga", 0.6658, 0.166, 0.5097], ["Ga", 0.8334, 0.5012, 0.51], ["Ga", 1.0, 0.831, 0.5099], ["Ga", 0.0015, 0.3335, 0.5098], ["N", 0.0, 0.5, 0.4974], ["N", 0.1667, 0.8333, 0.4974], ["N", 0.0, 0.0, 0.4974], ["N", 0.1667, 0.3333, 0.4974], ["N", 0.3333, 0.6667, 0.4974], ["N", 0.3333, 0.1667, 0.4974], ["N", 0.5, 0.5, 0.4974], ["N", 0.6667, 0.8333, 0.4974], ["N", 0.5, 0.0, 0.4974], ["N", 0.6667, 0.3333, 0.4974], ["N", 0.8333, 0.6667, 0.4974], ["N", 0.8333, 0.1667, 0.4974], ["Ga", 0.0, 0.5, 0.4582], ["Ga", 0.1667, 0.8333, 0.4582], ["Ga", 0.0, 0.0, 0.4582], ["Ga", 0.1667, 0.3333, 0.4582], ["Ga", 0.3333, 0.6667, 0.4582], ["Ga", 0.3333, 0.1667, 0.4582], ["Ga", 0.5, 0.5, 0.4582], ["Ga", 0.6667, 0.8333, 0.4582], ["Ga", 0.5, 0.0, 0.4582], ["Ga", 0.6667, 0.3333, 0.4582], ["Ga", 0.8333, 0.6667, 0.4582], ["Ga", 0.8333, 0.1667, 0.4582], ["N", 0.1667, 0.6667, 0.4453], ["N", 0.3333, 1.0, 0.4453], ["N", 0.1667, 0.1667, 0.4453], ["N", 0.3333, 0.5, 0.4453], ["N", 0.5, 0.8333, 0.4453], ["N", 0.5, 0.3333, 0.4453], ["N", 0.6667, 0.6667, 0.4453], ["N", 0.8333, 1.0, 0.4453], ["N", 0.6667, 0.1667, 0.4453], ["N", 0.8333, 0.5, 0.4453], ["N", 0.0, 0.8333, 0.4453], ["N", 1.0, 0.3333, 0.4453], ["Ga", 0.1667, 0.6667, 0.4061], ["Ga", 0.3333, 1.0, 0.4061], ["Ga", 0.1667, 0.1667, 0.4061], ["Ga", 0.3333, 0.5, 0.4061], ["Ga", 0.5, 0.8333, 0.4061], ["Ga", 0.5, 0.3333, 0.4061], ["Ga", 0.6667, 0.6667, 0.4061], ["Ga", 0.8333, 1.0, 0.4061], ["Ga", 0.6667, 0.1667, 0.4061], ["Ga", 0.8333, 0.5, 0.4061], ["Ga", 0.0, 0.8333, 0.4061], ["Ga", 1.0, 0.3333, 0.4061], ["N", 0.0, 0.5, 0.3933], ["N", 0.1667, 0.8333, 0.3933], ["N", 0.0, 0.0, 0.3933], ["N", 0.1667, 0.3333, 0.3933], ["N", 0.3333, 0.6667, 0.3933], ["N", 0.3333, 0.1667, 0.3933], ["N", 0.5, 0.5, 0.3933], ["N", 0.6667, 0.8333, 0.3933], ["N", 0.5, 0.0, 0.3933], ["N", 0.6667, 0.3333, 0.3933], ["N", 0.8333, 0.6667, 0.3933], ["N", 0.8333, 0.1667, 0.3933], ["Ga", 0.0, 0.5, 0.3541], ["Ga", 0.1667, 0.8333, 0.3541], ["Ga", 0.0, 0.0, 0.3541], ["Ga", 0.1667, 0.3333, 0.3541], ["Ga", 0.3333, 0.6667, 0.3541], ["Ga", 0.3333, 0.1667, 0.3541], ["Ga", 0.5, 0.5, 0.3541], ["Ga", 0.6667, 0.8333, 0.3541], ["Ga", 0.5, 0.0, 0.3541], ["Ga", 0.6667, 0.3333, 0.3541], ["Ga", 0.8333, 0.6667, 0.3541], ["Ga", 0.8333, 0.1667, 0.3541], ["N", 0.1667, 0.6667, 0.3413], ["N", 0.3333, 1.0, 0.3413], ["N", 0.1667, 0.1667, 0.3413], ["N", 0.3333, 0.5, 0.3413], ["N", 0.5, 0.8333, 0.3413], ["N", 0.5, 0.3333, 0.3413], ["N", 0.6667, 0.6667, 0.3413], ["N", 0.8333, 1.0, 0.3413], ["N", 0.6667, 0.1667, 0.3413], ["N", 0.8333, 0.5, 0.3413], ["N", 0.0, 0.8333, 0.3413], ["N", 1.0, 0.3333, 0.3413], ["H", 0.3333, 1.0, 0.3208], ["H", 0.1667, 0.1667, 0.3208], ["H", 0.3333, 0.5, 0.3208], ["H", 0.5, 0.8333, 0.3208], ["H", 0.6667, 0.6667, 0.3208], ["H", 0.6667, 0.1667, 0.3208], ["H", 0.8333, 0.5, 0.3208], ["H", 0.0, 0.8333, 0.3208], ["H", 1.0, 0.3333, 0.3208], ["Ga", 0.0027, 0.5031, 0.9995], ["Ga", 0.1668, 0.8337, 0.0024], ["Ga", 0.0014, 0.9986, 0.0008], ["Ga", 0.169, 0.3321, 0.9995], ["Ga", 0.3357, 0.6706, 0.9975], ["Ga", 0.3369, 0.1658, 0.999], ["Ga", 0.5019, 0.5038, 0.0024], ["Ga", 0.6671, 0.8317, 0.9996], ["Ga", 0.5017, 0.9975, 0.9981], ["Ga", 0.6697, 0.3346, 0.0027], ["Ga", 0.8297, 0.6663, 0.9967], ["Ga", 0.8351, 0.1692, 0.0006], ["N", 0.1672, 0.6656, 0.0133], ["N", 0.3372, 0.0016, 0.0127], ["N", 0.1702, 0.1675, 0.0124], ["N", 0.3307, 0.5003, 0.0122], ["N", 0.5003, 0.8338, 0.0133], ["N", 0.502, 0.332, 0.0134], ["N", 0.6699, 0.6676, 0.0139], ["N", 0.8375, 0.0047, 0.0125], ["N", 0.6686, 0.167, 0.0126], ["N", 0.8357, 0.5012, 0.0125], ["N", 0.9969, 0.8315, 0.0129], ["N", 0.0032, 0.3348, 0.012], ["Ga", 0.1675, 0.6662, 0.0519], ["Ga", 0.3348, 0.0007, 0.0517], ["Ga", 0.1674, 0.167, 0.0518], ["Ga", 0.3325, 0.5009, 0.0516], ["Ga", 0.4995, 0.8331, 0.0516], ["Ga", 0.4997, 0.3328, 0.0524], ["Ga", 0.6682, 0.6676, 0.0521], ["Ga", 0.8334, 0.0001, 0.0518], ["Ga", 0.6662, 0.1656, 0.0521], ["Ga", 0.8344, 0.5017, 0.0518], ["Ga", 0.9985, 0.8322, 0.0519], ["Ga", 0.0007, 0.334, 0.0517], ["N", 0.0, 0.5, 0.0649], ["N", 0.1667, 0.8333, 0.0649], ["N", 0.0, 0.0, 0.0649], ["N", 0.1667, 0.3333, 0.0649], ["N", 0.3333, 0.6667, 0.0649], ["N", 0.3333, 0.1667, 0.0649], ["N", 0.5, 0.5, 0.0649], ["N", 0.6667, 0.8333, 0.0649], ["N", 0.5, 0.0, 0.0649], ["N", 0.6667, 0.3333, 0.0649], ["N", 0.8333, 0.6667, 0.0649], ["N", 0.8333, 0.1667, 0.0649], ["Ga", 0.0, 0.5, 0.1041], ["Ga", 0.1667, 0.8333, 0.1041], ["Ga", 0.0, 0.0, 0.1041], ["Ga", 0.1667, 0.3333, 0.1041], ["Ga", 0.3333, 0.6667, 0.1041], ["Ga", 0.3333, 0.1667, 0.1041], ["Ga", 0.5, 0.5, 0.1041], ["Ga", 0.6667, 0.8333, 0.1041], ["Ga", 0.5, 0.0, 0.1041], ["Ga", 0.6667, 0.3333, 0.1041], ["Ga", 0.8333, 0.6667, 0.1041], ["Ga", 0.8333, 0.1667, 0.1041], ["N", 0.1667, 0.6667, 0.1169], ["N", 0.3333, 1.0, 0.1169], ["N", 0.1667, 0.1667, 0.1169], ["N", 0.3333, 0.5, 0.1169], ["N", 0.5, 0.8333, 0.1169], ["N", 0.5, 0.3333, 0.1169], ["N", 0.6667, 0.6667, 0.1169], ["N", 0.8333, 1.0, 0.1169], ["N", 0.6667, 0.1667, 0.1169], ["N", 0.8333, 0.5, 0.1169], ["N", 0.0, 0.8333, 0.1169], ["N", 1.0, 0.3333, 0.1169], ["Ga", 0.1667, 0.6667, 0.1561], ["Ga", 0.3333, 1.0, 0.1561], ["Ga", 0.1667, 0.1667, 0.1561], ["Ga", 0.3333, 0.5, 0.1561], ["Ga", 0.5, 0.8333, 0.1561], ["Ga", 0.5, 0.3333, 0.1561], ["Ga", 0.6667, 0.6667, 0.1561], ["Ga", 0.8333, 1.0, 0.1561], ["Ga", 0.6667, 0.1667, 0.1561], ["Ga", 0.8333, 0.5, 0.1561], ["Ga", 0.0, 0.8333, 0.1561], ["Ga", 1.0, 0.3333, 0.1561], ["N", 0.0, 0.5, 0.169], ["N", 0.1667, 0.8333, 0.169], ["N", 0.0, 0.0, 0.169], ["N", 0.1667, 0.3333, 0.169], ["N", 0.3333, 0.6667, 0.169], ["N", 0.3333, 0.1667, 0.169], ["N", 0.5, 0.5, 0.169], ["N", 0.6667, 0.8333, 0.169], ["N", 0.5, 0.0, 0.169], ["N", 0.6667, 0.3333, 0.169], ["N", 0.8333, 0.6667, 0.169], ["N", 0.8333, 0.1667, 0.169], ["Ga", 0.0, 0.5, 0.2082], ["Ga", 0.1667, 0.8333, 0.2082], ["Ga", 0.0, 0.0, 0.2082], ["Ga", 0.1667, 0.3333, 0.2082], ["Ga", 0.3333, 0.6667, 0.2082], ["Ga", 0.3333, 0.1667, 0.2082], ["Ga", 0.5, 0.5, 0.2082], ["Ga", 0.6667, 0.8333, 0.2082], ["Ga", 0.5, 0.0, 0.2082], ["Ga", 0.6667, 0.3333, 0.2082], ["Ga", 0.8333, 0.6667, 0.2082], ["Ga", 0.8333, 0.1667, 0.2082], ["N", 0.1667, 0.6667, 0.221], ["N", 0.3333, 1.0, 0.221], ["N", 0.1667, 0.1667, 0.221], ["N", 0.3333, 0.5, 0.221], ["N", 0.5, 0.8333, 0.221], ["N", 0.5, 0.3333, 0.221], ["N", 0.6667, 0.6667, 0.221], ["N", 0.8333, 1.0, 0.221], ["N", 0.6667, 0.1667, 0.221], ["N", 0.8333, 0.5, 0.221], ["N", 0.0, 0.8333, 0.221], ["N", 1.0, 0.3333, 0.221], ["H", 0.3333, 1.0, 0.2415], ["H", 0.1667, 0.1667, 0.2415], ["H", 0.3333, 0.5, 0.2415], ["H", 0.5, 0.8333, 0.2415], ["H", 0.6667, 0.6667, 0.2415], ["H", 0.6667, 0.1667, 0.2415], ["H", 0.8333, 0.5, 0.2415], ["H", 0.0, 0.8333, 0.2415], ["H", 1.0, 0.3333, 0.2415], ["O", 0.2177, 0.2132, 0.859], ["O", 0.3453, 0.4644, 0.6394], ["N", 0.1779, 0.3041, 0.7041], ["O", 0.7071, 0.8155, 0.7222], ["Al", 0.0464, 0.7479, 0.8399], ["N", 0.317, 0.1726, 0.7439], ["Ca", 0.3874, 0.4109, 0.6802], ["N", 0.0042, 0.5018, 0.96], ["O", 0.1582, 0.0857, 0.9158], ["Ca", 0.391, 0.083, 0.6895], ["Al", 0.7101, 0.5716, 0.8495], ["Ca", 0.6212, 0.1967, 0.8603], ["N", 0.5814, 0.3841, 0.8639], ["N", 0.7729, 0.419, 0.7009], ["Al", 0.2669, 0.6165, 0.8399], ["Ca", 0.8733, 0.9821, 0.6865], ["Al", 0.4385, 0.3146, 0.7703], ["Ca", 0.2661, 0.0945, 0.8251], ["Al", 0.531, 0.7057, 0.8077], ["N", 0.8342, 0.3331, 0.59], ["O", 0.1404, 0.7342, 0.919], ["O", 0.1644, 0.8255, 0.9658], ["Al", 0.3857, 0.8792, 0.8474], ["O", 0.5646, 0.4884, 0.758], ["N", 0.6644, 0.8325, 0.9632], ["Al", 0.2051, 0.2491, 0.7376], ["N", 0.8749, 0.5989, 0.8327], ["Al", 0.1678, 0.6764, 0.9504], ["O", 0.6688, 0.3309, 0.9608], ["O", 0.4041, 0.8779, 0.694], ["Ca", 0.0059, 0.8222, 0.9377], ["O", 0.5004, 0.4829, 0.9666], ["Al", 0.2931, 0.5877, 0.6284], ["Ca", 0.7148, 0.1949, 0.69], ["N", 0.402, 0.7713, 0.6415], ["O", 0.5353, 0.403, 0.9198], ["O", 0.7324, 0.009, 0.7631], ["Ca", 0.523, 0.977, 0.7944], ["O", 0.8472, 0.6988, 0.5999], ["N", 0.5247, 0.0092, 0.96], ["N", 0.1531, 0.2922, 0.6007], ["Al", 0.0112, 0.3464, 0.9476], ["Ca", 0.6262, 0.6486, 0.9378], ["O", 0.5561, 0.1247, 0.7238], ["O", 0.0121, 0.6744, 0.6838], ["Al", 0.8373, 0.5008, 0.9479], ["O", 0.8528, 0.8072, 0.7651], ["O", 0.9228, 0.8521, 0.6543], ["N", 0.1465, 0.4497, 0.8257], ["O", 0.5513, 0.0738, 0.6555], ["Al", 0.242, 0.4823, 0.7208], ["Ca", 0.4023, 0.418, 0.8378], ["Al", 0.5102, 0.9022, 0.6659], ["Ca", 0.4896, 0.8756, 0.7333], ["O", 0.5062, 0.3037, 0.6687], ["Ca", 0.1196, 0.3479, 0.8663], ["N", 0.8235, 0.6475, 0.9593], ["Al", 0.59, 0.7169, 0.6961], ["Ca", 0.2218, 0.6959, 0.6759], ["O", 0.919, 0.213, 0.6693], ["O", 0.8789, 0.215, 0.7226], ["O", 0.3407, 0.2917, 0.7998], ["O", 0.7177, 0.6445, 0.8842], ["Ca", 0.3296, 0.9617, 0.6257], ["Al", 0.6774, 0.4523, 0.6756], ["Al", 0.5101, 0.8333, 0.9503], ["Al", 0.6712, 0.47, 0.8957], ["Al", 0.6381, 0.9871, 0.898], ["O", 0.6432, 0.8659, 0.6749], ["O", 0.0192, 0.0075, 0.963], ["O", 0.5014, 0.474, 0.599], ["Al", 0.0406, 0.8444, 0.6778], ["O", 0.0908, 0.4914, 0.706], ["N", 0.2774, 0.4287, 0.7535], ["N", 0.1965, 0.7348, 0.8517], ["O", 0.8757, 0.3126, 0.8636], ["O", 0.12, 0.5379, 0.637], ["Al", 0.1708, 0.1535, 0.9491], ["N", 0.3336, 0.6926, 0.9599], ["O", 0.3555, 0.6591, 0.5958], ["O", 0.5572, 0.8272, 0.9156], ["N", 0.6742, 0.1634, 0.9102], ["O", 0.5195, 0.9476, 0.8717], ["N", 0.3419, 0.1793, 0.9601], ["Al", 0.4601, 0.5706, 0.7508], ["Al", 0.4409, 0.1091, 0.7497], ["Al", 0.4953, 0.8235, 0.6093], ["O", 0.5506, 0.2381, 0.774], ["O", 0.8224, 0.4906, 0.9124], ["O", 0.6508, 0.824, 0.6009], ["Al", 0.8907, 0.1628, 0.756], ["Ca", 0.0175, 0.0147, 0.8752], ["Ca", 0.029, 0.5648, 0.8898], ["O", 0.7483, 0.4777, 0.6427], ["Ca", 0.0768, 0.9459, 0.7501], ["N", 0.4233, 0.616, 0.7134], ["O", 0.3336, 0.549, 0.8671], ["Ca", 0.0045, 0.9194, 0.6147], ["O", 0.0696, 0.9142, 0.841], ["O", 0.3756, 0.9406, 0.7622], ["Ca", 0.7548, 0.3387, 0.7475], ["O", 0.9309, 0.5845, 0.7419], ["Ca", 0.8007, 0.6661, 0.7246], ["O", 0.6375, 0.5948, 0.6822], ["N", 0.6123, 0.6282, 0.827], ["Ca", 0.3594, 0.2569, 0.893], ["Ca", 0.9625, 0.6127, 0.6278], ["Ca", 0.9299, 0.4129, 0.8201], ["N", 0.4381, 0.772, 0.8263], ["Al", 0.5039, 0.3421, 0.953], ["O", 0.8403, 0.2018, 0.9606], ["Al", 0.9543, 0.5412, 0.709], ["O", 0.1408, 0.8326, 0.6011], ["O", 0.0025, 0.8981, 0.7081], ["O", 0.9055, 0.2903, 0.7789], ["Al", 0.0142, 0.2986, 0.698], ["Ca", 0.8366, 0.0068, 0.9409], ["O", 0.0093, 0.3468, 0.9122], ["N", 0.545, 0.7307, 0.7717], ["Ca", 0.1439, 0.3301, 0.7901], ["O", 0.0418, 0.1408, 0.7559], ["Al", 0.8525, 0.2235, 0.8946], ["Al", 0.6687, 0.171, 0.9467], ["Ca", 0.989, 0.3094, 0.6273], ["Ca", 0.6667, 0.644, 0.6281], ["Ca", 0.3301, 0.9772, 0.9375], ["Al", 0.3322, 0.3474, 0.612], ["N", 0.8298, 0.0438, 0.8922], ["O", 0.1316, 0.2927, 0.96], ["O", 0.2069, 0.9298, 0.6631], ["O", 0.4337, 0.0398, 0.831], ["O", 0.5, 0.9773, 0.5976], ["Al", 0.7211, 0.8468, 0.7578], ["Ca", 0.5949, 0.2652, 0.628], ["Ca", 0.7576, 0.6228, 0.792], ["Ca", 0.5519, 0.7279, 0.8702], ["O", 0.3564, 0.1894, 0.6044]]}, "definitions": "The barrier for holes is the channel's valence edge less the insulator's, and that for electrons is the insulator's conduction edge less the channel's. By our own rule, the glass's valence edge passes over one filled level for every 20 anions, which in oxides usually puts it 0.2 to 0.7 eV under the highest, and with nitrogen can put it further. Its conduction edge passes over up to as many empty levels that are spread over fewer than ten atoms.", "run_times": ["r²SCAN and HSE06 on the channel's crystal (4 atoms): 11 s on 16 vCPUs (Intel Xeon).", "melt, quench and vibrations of the glass with PET-MAD, 6 runs (121 atoms): 930 to 2,177 s each on 4 vCPUs (AMD EPYC, Intel Xeon).", "r²SCAN relaxation of the glass in the DFT code, 6 runs (121 atoms): 100 to 358 s each on 16 vCPUs (AMD EPYC, Intel Xeon).", "levels of the glass in the DFT code, once with HSE06 and twice with dielectric-dependent PBE0, 6 runs (121 atoms): 218 to 533 s each on 16 vCPUs (AMD EPYC, Intel Xeon).", "melt and quench of the insulator on the channel with PET-MAD, 10 runs (305 atoms): 1,135 to 1,772 s each on 16 vCPUs (AMD EPYC, Intel Xeon).", "r²SCAN relaxation of the stack in the DFT code, 10 runs (395 atoms): 508 to 1,589 s each on 16 vCPUs (AMD EPYC, Intel Xeon)."]}